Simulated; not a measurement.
{"formula": "Fe2CuGa", "space_group": "I4/mmm", "property": "optical response and colour of a metal", "method": {"name": "r²SCAN", "program": "dft", "known_error": "In our tests on 21 metals, its reflectance near 633 nm missed the measured one by 4 percentage points in the median, but by 19 to 28 in copper, TiN and AuAl₂, and in an earlier test by 38 in VN."}, "notes": ["The spectrum is that of independent particles, without local fields or spin–orbit coupling. The free electrons' damping isn't calculated, but taken as 0.1 eV. The transitions between bands are smeared by 0.1 eV, and their lifetimes, which would smooth peaks and dips, are left out.", "A reflectance is a flat surface's at normal incidence, and the colour is that of its mirror reflection in daylight. They and ε are means over polarisations. The film is free-standing and has that mean ε, and the sunlight is AM1.5G. The sphere is far smaller than the wavelength, and a value for a range is a mean over photon energy.", "r²SCAN puts the filled d bands of Cu too high, so any transitions from them begin too low, in a true metal by some tenths of an eV. These are the figures of the magnetic order that is given, and can change much with that order. The plasma energy and colour can be far off if the moments are false.", "The lowest plasmon is taken as the first energy at which ε₁ rises through zero with an ε₂ under 2, or under 5 if that zero is sharp. The strongest peak of energy loss can lie far higher. Over 8 eV ε₁ often grazes zero, so the plasmon can be many eV wide, and another zero could have counted. Its energy hasn't been tested against measurement.", "The remaining notes are on the crystal's structure and ground state.", "r²SCAN puts the magnetic metals Cr, Fe and Co too low in energy beside many of their compounds, so one that has been made can seem unstable, most of all where that element is among its competing phases.", "r²SCAN can give a metal moments that are too large, or that the real one lacks, and can choose the wrong order."], "structure": {"cell": {"a": 3.551, "c": 7.732}, "sites": [["Fe", "4d", 0, 0.5, 0.25], ["Cu", "2a", 0, 0, 0], ["Ga", "2b", 0, 0, 0.5]], "relaxed_in": "r²SCAN", "starting_structure": "a calculated one from the Alexandria database"}, "values": {"unscreened_plasma_energy_of_free_electrons_eV": 6.24, "least_unscreened_plasma_energy_over_polarisations_eV": 5.99, "polarisation_of_plasmon_and_onset": "along c", "lowest_plasmon_eV": 16.6, "interband_onset_eV": null, "reflectance_percent": {"450 nm": 50, "550 nm": 56, "633 nm": 60, "650 nm": 61}, "permittivity_at_633_nm": {"ε1": -6.4, "ε2": 17}, "interband_ε2": {"0.5 eV": 30, "0.75 eV": 30, "1 eV": 30, "1.25 eV": 23, "1.5 eV": 20, "2 eV": 16, "3 eV": 11, "5 eV": 9.8}, "plasmonic_quality_−ε1/ε2_at_633_nm": 0.38, "colour_CIELAB": {"L*": 80, "a*": 0, "b*": 6, "C*": 6}, "sunlight_absorbed_by_an_opaque_piece_percent": 36, "daylight_through_a_10_nm_film_percent": 29, "width_of_hyperbolic_range_eV": 0.0, "absorption_of_a_small_sphere_in_water_um2_per_um3": {"400 to 700 nm": 20, "700 to 1350 nm": 5.3}, "mean_interband_ε2_from_800_to_2500_nm": 26}, "ground_state": {"method": "r²SCAN", "program": "dft", "energy_above_hull_meV_per_atom": 50, "magnetic_order": "ferromagnetic"}, "notes_on_the_results": {"notes": ["The free electrons' plasma energy is 6.24 eV (6.0 across c and 6.7 along c). The plasmon is given for light polarised along c, where the crystal conducts best. That polarisation's ε₁ first rises through zero at 3.87 eV, but with an ε₂ of 5.4 that is too damped to count as a plasmon. The lowest zero that is sharp, or has little loss, is the plasmon at 16.60 eV.", "Up to 8 eV, the mean ε₂ of the transitions between bands has a local peak of 11 at 4.8 eV. For light polarised along c, the ε₂ of the transitions between bands is already over 1 at 0.3 eV, the lowest energy that is looked at, so no onset is given. A clear window, in which it stays under 1 just above the plasmon, is looked for only where the plasmon lies under 5 eV.", "At 633 nm, depending on the polarisation, it reflects 57% across c and 66% along c, a contrast of 9 points.", "Between 0.5 and 5 eV, a small sphere of it in water absorbs with its most prominent peak at 3.60 eV, where its cross-section for each volume is 47 μm² per μm³ and ε is −1.6 + 6.1i for the polarisation that absorbs most. The sphere's plasmon needs ε₁ near −3.5 and a small ε₂.", "From 4.77 eV to 5.33 eV, ε₁ is negative for one polarisation and positive for another, and that is the widest of several such stretches. But to count as hyperbolic it has to be larger in size than ε₂ in both, and no such range is 0.05 eV wide. Within that stretch it comes nearest at 4.88 eV, where ε is −0.63 + 11i across c and 1.7 + 10i along c."]}, "run_times": {"this_property": ["r²SCAN single point with independent-particle optics (4 atoms, 4,500 k-points, 2,250-point k-mesh for the optics, 63 bands, k·p interpolation between the k-points, spin-polarised): 2.6 min on 4 vCPUs (Intel Xeon)."]}}